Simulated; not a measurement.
{"series": "on GaAs(110), with one OH on each top Ga and one H on each top As: HfL₄ binds at O–H and loses L as HL", "what_changes": "the ligand L", "about": "These values are gathered from the members' own records, and the series may have further members that aren't given here. A pair of members is compared in the methods that have both. The methods disagree on it if two put it in opposite orders, each by more than any stated margin, and it's otherwise too close to tell if one is within that margin. Signs are counted likewise. A percentage is null where the mean size is within the margin. Agreement between methods doesn't show that they're right.", "quantities": [{"quantity": "the barrier from the lowest earlier minimum on the surface to the saddle, in eV"}, {"quantity": "the largest rise on the whole way from the reactants to the products, any desorption included, in eV", "methods_and_checks": ["Plane-wave PAW DFT on slabs in the DFT code, with no zero-point terms. A learned potential proposed the structures, r²SCAN+rVV10 converged them, and any other method is a single point on those. This sort of step missed our check against measurements. Against 4 measured apparent activation energies, of silanes with silica's OH and of water with Al–CH₃, with zero-point terms added, r²SCAN+rVV10 was off by 0.27 eV on average (31% of their mean size), and too low in 2. On the same structures the error was 0.26 eV (30%) in HSE06-D3(BJ), 0.28 eV (33%) in rev-vdW-DF2, 0.48 eV (56%) in RPBE. Of 5 differences over 0.3 eV between those cases, r²SCAN+rVV10 had the right sign in 3, and was off by 0.45 eV (55%) on average. One reference was measured in supercritical CO₂, and one is our slope through two measured rates. No barrier of a metal precursor, or on a nitride, was checked. As a rough test of energies, one molecule's ligand exchanges in r²SCAN+rVV10 released this share of a whole cycle's measured heat, which includes the film's condensation: 72% for Al₂O₃. RPBE has no dispersion term, so can put a state that dispersion binds, as it does a large adsorbed molecule, far too high. The methods' agreement is therefore also counted without it."], "members": [{"member": "Cl", "r²SCAN+rVV10": 0.78, "HSE06-D3(BJ)": 0.77, "rev-vdW-DF2": 0.66, "RPBE": 0.57, "ωB97M-V": 0.79}, {"member": "NMe₂", "note": "Its own record lists a doubt. ", "r²SCAN+rVV10": 0.69, "HSE06-D3(BJ)": 0.57, "rev-vdW-DF2": 0.59, "RPBE": 0.88, "ωB97M-V": 0.72}], "agreement": {"margin": 0.03, "all methods but RPBE": {"on_each_member's_sign": {"agree": 2, "disagree": 0}, "on_each_pair's_order": {"agree": 1, "disagree": 0}}, "all methods": {"on_each_member's_sign": {"agree": 2, "disagree": 0}, "on_each_pair's_order": {"agree": 0, "disagree": 1}}, "HSE06-D3(BJ) against r²SCAN+rVV10": {"on_each_member's_sign": {"agree": 2, "disagree": 0}, "on_each_pair's_order": {"agree": 1, "disagree": 0}, "mean_difference": -0.065, "mean_absolute_difference_as_percent_of_the_mean_size": 8.8, "mean_absolute_difference_in_changes_between_members_as_percent_of_their_mean_size": 122.2}, "rev-vdW-DF2 against r²SCAN+rVV10": {"on_each_member's_sign": {"agree": 2, "disagree": 0}, "on_each_pair's_order": {"agree": 1, "disagree": 0}, "mean_difference": -0.11, "mean_absolute_difference_as_percent_of_the_mean_size": 15.0, "mean_absolute_difference_in_changes_between_members_as_percent_of_their_mean_size": 22.2}, "ωB97M-V against r²SCAN+rVV10": {"on_each_member's_sign": {"agree": 2, "disagree": 0}, "on_each_pair's_order": {"agree": 1, "disagree": 0}, "mean_difference": 0.02, "mean_absolute_difference_as_percent_of_the_mean_size": 2.7, "mean_absolute_difference_in_changes_between_members_as_percent_of_their_mean_size": 22.2}, "RPBE against r²SCAN+rVV10": {"on_each_member's_sign": {"agree": 2, "disagree": 0}, "on_each_pair's_order": {"agree": 0, "disagree": 1}, "mean_difference": -0.01, "mean_absolute_difference_as_percent_of_the_mean_size": 27.2, "mean_absolute_difference_in_changes_between_members_as_percent_of_their_mean_size": 444.4}}}, {"quantity": "the saddle's energy from the gas, in eV"}, {"quantity": "the adsorption energy, in eV", "methods_and_checks": ["Plane-wave PAW DFT on slabs in the DFT code, with no zero-point terms. A learned potential proposed the structures, r²SCAN+rVV10 converged them, and any other method is a single point on those. This sort of step missed our check against measurements. Against 4 measured apparent activation energies, of silanes with silica's OH and of water with Al–CH₃, with zero-point terms added, r²SCAN+rVV10 was off by 0.27 eV on average (31% of their mean size), and too low in 2. On the same structures the error was 0.26 eV (30%) in HSE06-D3(BJ), 0.28 eV (33%) in rev-vdW-DF2, 0.48 eV (56%) in RPBE. Of 5 differences over 0.3 eV between those cases, r²SCAN+rVV10 had the right sign in 3, and was off by 0.45 eV (55%) on average. One reference was measured in supercritical CO₂, and one is our slope through two measured rates. No barrier of a metal precursor, or on a nitride, was checked. As a rough test of energies, one molecule's ligand exchanges in r²SCAN+rVV10 released this share of a whole cycle's measured heat, which includes the film's condensation: 72% for Al₂O₃. RPBE has no dispersion term, so can put a state that dispersion binds, as it does a large adsorbed molecule, far too high. The methods' agreement is therefore also counted without it."], "members": [{"member": "Cl", "r²SCAN+rVV10": -1.73, "HSE06-D3(BJ)": -1.86, "rev-vdW-DF2": -1.46, "RPBE": -0.2, "ωB97M-V": -1.87}, {"member": "NMe₂", "note": "Its own record lists a doubt. ", "r²SCAN+rVV10": -1.28, "HSE06-D3(BJ)": -1.3, "rev-vdW-DF2": -1.06, "RPBE": 0.85, "ωB97M-V": -1.23}], "agreement": {"margin": 0.03, "all methods but RPBE": {"on_each_member's_sign": {"agree": 2, "disagree": 0}, "on_each_pair's_order": {"agree": 1, "disagree": 0}}, "all methods": {"on_each_member's_sign": {"agree": 1, "disagree": 1}, "on_each_pair's_order": {"agree": 1, "disagree": 0}}, "HSE06-D3(BJ) against r²SCAN+rVV10": {"on_each_member's_sign": {"agree": 2, "disagree": 0}, "on_each_pair's_order": {"agree": 1, "disagree": 0}, "mean_difference": -0.075, "mean_absolute_difference_as_percent_of_the_mean_size": 5.0, "mean_absolute_difference_in_changes_between_members_as_percent_of_their_mean_size": 24.4}, "rev-vdW-DF2 against r²SCAN+rVV10": {"on_each_member's_sign": {"agree": 2, "disagree": 0}, "on_each_pair's_order": {"agree": 1, "disagree": 0}, "mean_difference": 0.245, "mean_absolute_difference_as_percent_of_the_mean_size": 16.3, "mean_absolute_difference_in_changes_between_members_as_percent_of_their_mean_size": 11.1}, "ωB97M-V against r²SCAN+rVV10": {"on_each_member's_sign": {"agree": 2, "disagree": 0}, "on_each_pair's_order": {"agree": 1, "disagree": 0}, "mean_difference": -0.045, "mean_absolute_difference_as_percent_of_the_mean_size": 6.3, "mean_absolute_difference_in_changes_between_members_as_percent_of_their_mean_size": 42.2}, "RPBE against r²SCAN+rVV10": {"on_each_member's_sign": {"agree": 1, "disagree": 1}, "on_each_pair's_order": {"agree": 1, "disagree": 0}, "mean_difference": 1.83, "mean_absolute_difference_as_percent_of_the_mean_size": 121.6, "mean_absolute_difference_in_changes_between_members_as_percent_of_their_mean_size": 133.3}}}, {"quantity": "the reaction energy, in eV", "methods_and_checks": ["Plane-wave PAW DFT on slabs in the DFT code, with no zero-point terms. A learned potential proposed the structures, r²SCAN+rVV10 converged them, and any other method is a single point on those. This sort of step missed our check against measurements. Against 4 measured apparent activation energies, of silanes with silica's OH and of water with Al–CH₃, with zero-point terms added, r²SCAN+rVV10 was off by 0.27 eV on average (31% of their mean size), and too low in 2. On the same structures the error was 0.26 eV (30%) in HSE06-D3(BJ), 0.28 eV (33%) in rev-vdW-DF2, 0.48 eV (56%) in RPBE. Of 5 differences over 0.3 eV between those cases, r²SCAN+rVV10 had the right sign in 3, and was off by 0.45 eV (55%) on average. One reference was measured in supercritical CO₂, and one is our slope through two measured rates. No barrier of a metal precursor, or on a nitride, was checked. As a rough test of energies, one molecule's ligand exchanges in r²SCAN+rVV10 released this share of a whole cycle's measured heat, which includes the film's condensation: 72% for Al₂O₃. RPBE has no dispersion term, so can put a state that dispersion binds, as it does a large adsorbed molecule, far too high. The methods' agreement is therefore also counted without it."], "members": [{"member": "Cl", "r²SCAN+rVV10": -0.95, "HSE06-D3(BJ)": -1.09, "rev-vdW-DF2": -0.81, "RPBE": -0.02, "ωB97M-V": -1.08}, {"member": "NMe₂", "note": "Its own record lists a doubt. ", "r²SCAN+rVV10": -1.38, "HSE06-D3(BJ)": -1.49, "rev-vdW-DF2": -1.22, "RPBE": -0.2, "ωB97M-V": -1.42}], "agreement": {"margin": 0.03, "all methods but RPBE": {"on_each_member's_sign": {"agree": 2, "disagree": 0}, "on_each_pair's_order": {"agree": 1, "disagree": 0}}, "all methods": {"on_each_member's_sign": {"agree": 1, "disagree": 0, "too_close_to_tell": 1}, "on_each_pair's_order": {"agree": 1, "disagree": 0}}, "HSE06-D3(BJ) against r²SCAN+rVV10": {"on_each_member's_sign": {"agree": 2, "disagree": 0}, "on_each_pair's_order": {"agree": 1, "disagree": 0}, "mean_difference": -0.125, "mean_absolute_difference_as_percent_of_the_mean_size": 10.7, "mean_absolute_difference_in_changes_between_members_as_percent_of_their_mean_size": 7.0}, "rev-vdW-DF2 against r²SCAN+rVV10": {"on_each_member's_sign": {"agree": 2, "disagree": 0}, "on_each_pair's_order": {"agree": 1, "disagree": 0}, "mean_difference": 0.15, "mean_absolute_difference_as_percent_of_the_mean_size": 12.9, "mean_absolute_difference_in_changes_between_members_as_percent_of_their_mean_size": 4.7}, "ωB97M-V against r²SCAN+rVV10": {"on_each_member's_sign": {"agree": 2, "disagree": 0}, "on_each_pair's_order": {"agree": 1, "disagree": 0}, "mean_difference": -0.085, "mean_absolute_difference_as_percent_of_the_mean_size": 7.3, "mean_absolute_difference_in_changes_between_members_as_percent_of_their_mean_size": 20.9}, "RPBE against r²SCAN+rVV10": {"on_each_member's_sign": {"agree": 1, "disagree": 0, "too_close_to_tell": 1}, "on_each_pair's_order": {"agree": 1, "disagree": 0}, "mean_difference": 1.05, "mean_absolute_difference_as_percent_of_the_mean_size": 90.6, "mean_absolute_difference_in_changes_between_members_as_percent_of_their_mean_size": 58.1}}}]}